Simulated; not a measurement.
{"material": "amorphous In₆₁Zn₂₄W₁₅ oxide", "nominal_atomic_percent": {"In": 23.42, "O": 61.61, "W": 5.76, "Zn": 9.21}, "how_its_cells_were_made": "The learned potential PET-MAD-S 1.6 cooled 6 melts of about 102 atoms (starting temperature 3100 to 3400 K) at 68 to 220 K/ps, with its pressure corrected to DFT's, to 45% of their starting temperature, and then to 300 K in a few ps. VASP, in r²SCAN+rVV10 without spin, then relaxed each glass's atoms and volume at 0 K. Springs kept the hot anions from pairing. So fast a quench leaves more disorder than a real glass has, and the composition may really crystallise or unmix.", "cell": "Number 6 of 6. One cell's values scatter about the glass's.", "atoms_in_the_cell": {"In": 24, "O": 61, "W": 5, "Zn": 10}, "structure": {"method": "A learned potential's quench, last relaxed in r²SCAN+rVV10 by our DFT code.", "cubic_cell_side_angstrom": 10.954, "positions_angstrom": {"In": [[4.79, 7.39, 3.11], [9.93, 5.9, 5.35], [7.16, 9.66, 1.28], [1.64, 6.88, 6.81], [4.13, 5.06, 5.48], [3.88, 8.77, 0.3], [8.74, 4.01, 10.27], [5.3, 2.91, 9.21], [2.47, 3.64, 8.25], [5.05, 6.56, 8.18], [6.74, 6.92, 10.95], [4.36, 1.53, 5.76], [9.48, 1.56, 1.07], [8.78, 6.92, 8.12], [2.97, 5.77, 10.67], [2.46, 1.46, 0.37], [1.7, 7.13, 3.04], [0.55, 9.5, 8.77], [1.28, 10.95, 5.98], [3.56, 3.78, 2.57], [10.26, 7.31, 0.49], [9.06, 9.76, 6.69], [3.93, 9.07, 5.96], [5.93, 1.55, 2.37]], "O": [[8.09, 2.25, 6.63], [10.67, 6.32, 7.31], [1.43, 3.86, 3.4], [6.04, 1.18, 4.53], [2.41, 4.02, 0.77], [5.67, 8.49, 4.81], [0.56, 3.36, 8.95], [3.59, 5.71, 3.57], [9.62, 5.88, 9.92], [3.13, 8.52, 3.79], [9.23, 1.87, 9.83], [8.36, 10.67, 4.94], [9.58, 8.79, 8.46], [2.81, 10.31, 1.22], [10.79, 3.88, 5.59], [8.94, 5.25, 3.61], [3.4, 2.12, 9.54], [3.54, 3.15, 4.66], [0.82, 1.54, 4.64], [7.0, 6.42, 9.01], [7.4, 10.6, 7.69], [9.79, 0.44, 2.89], [0.72, 8.61, 10.63], [3.68, 6.98, 6.52], [8.39, 8.08, 0.55], [6.08, 1.0, 9.31], [0.78, 6.78, 4.85], [0.02, 8.93, 2.43], [1.9, 6.0, 8.91], [9.85, 3.57, 1.0], [4.16, 10.06, 9.63], [3.01, 7.15, 1.33], [10.65, 0.17, 7.4], [3.18, 10.86, 4.92], [7.25, 3.6, 8.84], [2.23, 4.62, 6.36], [7.53, 0.75, 1.15], [5.92, 5.6, 6.47], [4.58, 7.09, 10.14], [4.49, 10.94, 7.23], [5.7, 3.7, 2.43], [2.27, 2.02, 6.69], [5.54, 10.41, 2.55], [3.83, 1.79, 1.92], [6.46, 6.03, 3.56], [4.21, 4.68, 9.06], [6.61, 9.32, 10.1], [8.47, 5.02, 6.92], [8.24, 8.94, 3.1], [7.52, 5.1, 1.05], [8.02, 2.77, 3.01], [6.97, 3.89, 4.9], [8.54, 7.61, 6.02], [1.44, 0.32, 9.47], [0.53, 0.99, 0.97], [5.36, 3.06, 7.02], [5.54, 8.64, 7.64], [0.38, 6.15, 1.74], [1.9, 9.12, 7.1], [10.71, 9.59, 5.11], [5.69, 8.07, 1.39]], "W": [[7.13, 3.83, 6.66], [1.38, 3.18, 5.09], [7.44, 4.57, 2.85], [9.77, 9.78, 3.55], [5.86, 10.12, 8.7]], "Zn": [[3.52, 10.42, 3.03], [0.14, 5.19, 8.85], [8.0, 1.64, 4.7], [7.93, 1.38, 8.52], [0.55, 4.26, 1.59], [3.1, 0.4, 8.54], [0.88, 10.05, 0.96], [6.51, 10.17, 4.33], [6.86, 7.04, 5.33], [10.93, 1.55, 8.83]]}}, "density": {"method": "The volume that VASP's r²SCAN+rVV10 gave after the learned potential's quench.", "known_error": "It was 4% from the measured density (root mean square) in 45 oxide glasses and dense films.", "g_per_cm3": 6.7}, "thermal_conductivity": {"method": "Calculated by the harmonic theory of Allen and Feldman, in r²SCAN+rVV10 without spin, by our plane-wave PAW DFT code. That relaxed the cell's atoms again at its volume, to 0.003 eV/Å, and found its force constants by perturbation theory, at 500 eV and Γ. They were interpolated to 4×4×4 wavevectors, with the long-ranged forces of the Born charges. A mode's diffusivity sums its couplings to the others by the heat flux, and we gave that sum's delta function a Gaussian's standard deviation of 0.98 meV, which is four spacings of the lower half of the modes. The modes have Bose–Einstein statistics, and the structure is frozen at every temperature. Anharmonicity, the long free paths of sound waves, any electrons' heat and a film's interfaces are left out.", "known_error": "It usually reads low, and it failed its check on films. For about 55 bulk oxide glasses at room temperature, it gave a median 0.8 of the measured value, and 0.65 to 1.1 for eight in ten. About a quarter of those were measured as diffusivities, which we multiplied by our own heat capacities. For 19 oxide and nitride films the median was 0.8 too, but that range was 0.5 to 1.6, and it predicted the changes between one laboratory's films no better than assuming none. In–Zn and In–Ga–Zn oxides read 0.45 to 0.75, and no oxide of Hf or Zr could be checked. Other temperatures are nearly unchecked, and the cold values can be much lower still, as Si₃N₄'s was at 100 K.", "at_300_k_w_per_m_k": 0.714, "along_x_y_and_z_at_300_k_w_per_m_k": [0.677, 0.783, 0.682], "by_temperature_w_per_m_k": {"100 K": 0.404, "150 K": 0.528, "200 K": 0.614, "250 K": 0.673, "300 K": 0.714, "400 K": 0.764, "500 K": 0.791, "600 K": 0.807}}, "dielectric_response": {"method": "Perturbation theory in r²SCAN+rVV10 by our DFT code, on a shifted 2×2×2 mesh, with the ions' part from the harmonic modes at Γ. One soft mode can dominate that part in a cell.", "known_error": "These weren't themselves checked against measurements. In 356 oxide cells both constants were a median 2% above those of a method in VASP, whose static constant erred by about 25% against measured oxides. That one was 1.6 to 1.8 times too high for five of nine films with much La or Zr, and only 0.4 to 0.6 of the four highest measured constants, those of Nb₂O₅, SrTa₂O₆, LaLuO₃ and a bismuth borate.", "electronic_dielectric_constant": 4.43, "static_dielectric_constant": 15.4, "mean_born_charges_e": {"In": 3.35, "O": -2.16, "W": 6.02, "Zn": 2.15}}, "notes_on_the_results": {"remarks": ["1 of the 6 melts showed Bragg peaks at first, and ended amorphous only when cooled again, faster."]}, "run_times": ["r²SCAN+rVV10 relaxation, perturbation theory with a field and Allen–Feldman sums in our DFT code (100 atoms): 553 s on 16 vCPUs (AMD EPYC)."]}